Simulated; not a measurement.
{"title": "The residual resistivity of amorphous Ru60W15N25", "composition, at.%": {"Ru": 60.0, "W": 15.0, "N": 25.0}, "series": ["The residual resistivity of amorphous Ru–W–N with Ru:W about 4:1", "The residual resistivity of amorphous Ru–W–N with about 25 at.% N"], "method": "The Kubo–Greenwood formula, summed by our own script on the levels and velocities of plane-wave PAW DFT in VASP 6.6.1, in r²SCAN, PBEsol and LDA, all on structures that PBEsol relaxed at 520 eV on 2×2×2 k-points. Each method has one self-consistent run on each cell, on 8 other inequivalent k-points, at 400 eV, with a Gaussian smearing of 0.1 eV and the PBE PAW datasets N, Ru and W. The runs have no spin, and no moments were tried. A periodic cell conducts perfectly by itself, so each one's conductivity, as a mean over directions, was summed with an added scattering rate η of 0.1 to 0.5 eV (a Lorentzian's half width), and fitted to 1/(ρ + aη) + cη. The result is the cells' mean ρ, and the extrapolation is our own. The atoms are at rest, so it leaves out phonons, as well as grain boundaries, surfaces, spin–orbit coupling and localisation beyond the cell.", "structures found by": "Three glasses of 140 atoms in a cube were quenched on the learned potential PET-MAD-XS, which has no spin, with every mass set to 40 u. Each random packing was held at 4200 K for 4 ps, cooled to 1260 K at a fixed volume, in 20 ps, and then further at zero pressure. The learned potential PET-MAD relaxed its atoms, and PBEsol then relaxed those and its volume. That is a far faster quench than any real one, and a deposited film may be less dense, differently ordered, partly crystalline or of several phases.", "our tests": "We haven't tested the size of the glass's cell, or the speed of its quench.", "lab check": "This method missed its lab check on glasses. r²SCAN (or PBEsol, for one with moments) was off by a factor of 1.5 on average, where our limit for passing is 1.35, against the measured resistivities of 14 amorphous alloys of transition metals with Si, Al or N. It was too low for 12 of them, and sevenfold too low for the richest in Si. It also put two of Ti with Si in the wrong order, among three pairs that differ only in composition. All were of two elements, only one had N, and none had Cu, Ru, Rh, Ir, B, C, O or two transition metals.", "results": {"r²SCAN": {"the residual resistivity, in µΩ·cm": 142, "the same from each cell alone, µΩ·cm": [135, 149, 143], "the same from η of 0.2 to 0.6 eV, µΩ·cm": 141, "states at the Fermi level, per eV and atom": 0.67}, "PBEsol": {"the residual resistivity, in µΩ·cm": 138, "the same from each cell alone, µΩ·cm": [131, 143, 138], "the same from η of 0.2 to 0.6 eV, µΩ·cm": 136, "states at the Fermi level, per eV and atom": 0.72}, "LDA": {"the residual resistivity, in µΩ·cm": 137, "the same from each cell alone, µΩ·cm": [130, 142, 137], "the same from η of 0.2 to 0.6 eV, µΩ·cm": 135, "states at the Fermi level, per eV and atom": 0.72}}, "the methods' range, as % of their mean": 4, "each element's rough share of the states at the Fermi level within the atoms' spheres, in r²SCAN, %": {"Ru": 85, "W": 11, "N": 4}, "the relaxed cells, in PBEsol": {"density, g/cm³": 12.3, "shortest and typical distance from an atom of the first element to the nearest of the second, Å": {"W–W": [2.68, 3.03], "W–N": [1.88, 2.0], "W–Ru": [2.42, 2.58], "N–N": [2.38, 2.7], "N–Ru": [1.9, 1.98], "Ru–Ru": [2.42, 2.55]}}, "the first cell": {"vectors, Å": [[12.03, 0.0, 0.0], [0.0, 12.03, 0.0], [0.0, 0.0, 12.03]], "atoms, Å": [["N", 4.32, 11.72, 11.25], ["N", 3.13, 12.01, 3.33], ["N", 4.46, 2.26, 7.64], ["N", 6.1, 10.58, 2.63], ["N", 10.66, 6.38, 7.81], ["N", 5.59, 2.5, 5.43], ["N", 11.64, 11.96, 3.97], ["N", 6.79, 9.21, 11.95], ["N", 4.73, 4.13, 11.97], ["N", 10.35, 1.28, 6.99], ["N", 7.85, 8.64, 7.11], ["N", 7.65, 3.44, 0.31], ["N", 1.69, 1.28, 5.28], ["N", 9.31, 9.93, 11.79], ["N", 9.49, 3.85, 5.92], ["N", 3.55, 2.33, 3.88], ["N", 3.81, 5.1, 9.74], ["N", 5.06, 1.47, 1.47], ["N", 6.77, 10.71, 5.43], ["N", 0.13, 2.73, 8.51], ["N", 1.13, 11.15, 0.26], ["N", 6.22, 4.22, 8.67], ["N", 11.19, 11.58, 9.26], ["N", 8.44, 4.49, 2.59], ["N", 8.43, 11.11, 8.3], ["N", 6.14, 9.35, 9.23], ["N", 8.89, 8.82, 9.71], ["N", 1.89, 3.33, 6.68], ["N", 2.97, 2.08, 0.01], ["N", 7.88, 11.7, 10.76], ["N", 8.1, 6.08, 5.61], ["N", 0.75, 5.55, 5.56], ["N", 3.82, 10.39, 5.37], ["N", 9.61, 4.96, 9.8], ["N", 5.25, 1.97, 10.0], ["Ru", 7.47, 3.11, 5.59], ["Ru", 8.42, 0.72, 7.31], ["Ru", 4.46, 8.21, 9.74], ["Ru", 0.98, 9.63, 5.91], ["Ru", 1.89, 3.61, 8.7], ["Ru", 4.41, 6.42, 3.77], ["Ru", 1.81, 5.19, 10.64], ["Ru", 11.38, 6.82, 4.56], ["Ru", 4.34, 4.24, 7.92], ["Ru", 11.74, 10.56, 2.39], ["Ru", 0.92, 8.73, 3.43], ["Ru", 0.53, 0.95, 9.34], ["Ru", 7.08, 5.33, 7.05], ["Ru", 8.45, 1.46, 10.15], ["Ru", 4.76, 5.63, 1.31], ["Ru", 6.9, 7.1, 2.45], ["Ru", 4.26, 6.69, 6.41], ["Ru", 6.35, 0.68, 5.7], ["Ru", 6.52, 3.38, 10.61], ["Ru", 1.68, 8.57, 9.84], ["Ru", 7.4, 5.57, 0.22], ["Ru", 3.19, 8.91, 7.48], ["Ru", 1.24, 3.22, 1.74], ["Ru", 10.25, 11.5, 0.46], ["Ru", 8.3, 2.64, 3.15], ["Ru", 5.35, 9.18, 5.7], ["Ru", 9.67, 4.67, 7.73], ["Ru", 2.89, 6.5, 8.64], ["Ru", 8.62, 11.46, 4.86], ["Ru", 8.9, 7.44, 8.3], ["Ru", 10.7, 9.4, 4.61], ["Ru", 6.18, 0.57, 11.02], ["Ru", 11.68, 4.69, 2.99], ["Ru", 6.78, 10.58, 7.42], ["Ru", 7.52, 9.18, 4.05], ["Ru", 6.52, 4.73, 3.17], ["Ru", 3.44, 4.14, 3.1], ["Ru", 5.2, 4.5, 5.33], ["Ru", 2.7, 4.77, 5.67], ["Ru", 11.95, 10.21, 8.1], ["Ru", 5.08, 11.5, 1.18], ["Ru", 1.28, 9.15, 0.65], ["Ru", 11.76, 4.8, 0.19], ["Ru", 10.91, 8.4, 9.76], ["Ru", 1.78, 6.12, 3.76], ["Ru", 9.91, 2.0, 5.18], ["Ru", 0.07, 6.93, 1.89], ["Ru", 0.29, 7.17, 11.41], ["Ru", 3.53, 9.85, 11.56], ["Ru", 11.37, 4.22, 5.35], ["Ru", 7.65, 2.99, 8.16], ["Ru", 0.08, 10.61, 10.71], ["Ru", 5.3, 8.04, 0.36], ["Ru", 10.66, 2.8, 1.63], ["Ru", 11.55, 4.27, 9.74], ["Ru", 9.51, 7.69, 2.97], ["Ru", 9.8, 6.44, 11.16], ["Ru", 3.06, 8.63, 4.75], ["Ru", 1.54, 11.96, 6.9], ["Ru", 11.18, 8.06, 6.98], ["Ru", 7.35, 0.16, 2.7], ["Ru", 2.92, 10.31, 2.28], ["Ru", 5.53, 2.04, 3.49], ["Ru", 2.97, 7.27, 11.63], ["Ru", 8.52, 1.53, 0.77], ["Ru", 0.44, 0.79, 1.23], ["Ru", 8.31, 8.13, 0.66], ["Ru", 0.15, 1.94, 3.7], ["Ru", 2.31, 10.85, 9.02], ["Ru", 0.33, 6.5, 8.81], ["Ru", 2.12, 5.48, 1.21], ["Ru", 3.13, 1.22, 8.66], ["Ru", 10.76, 8.87, 0.57], ["Ru", 5.22, 5.94, 10.85], ["Ru", 10.8, 1.63, 11.32], ["Ru", 6.22, 7.75, 7.76], ["Ru", 6.4, 6.93, 5.1], ["Ru", 4.1, 11.45, 7.02], ["Ru", 1.15, 2.75, 11.28], ["Ru", 9.23, 10.23, 2.52], ["Ru", 2.99, 7.71, 2.09], ["Ru", 9.52, 10.03, 7.01], ["Ru", 10.2, 2.3, 8.71], ["Ru", 5.81, 0.99, 8.32], ["W", 4.88, 11.38, 3.99], ["W", 11.0, 11.69, 5.91], ["W", 7.67, 5.43, 9.51], ["W", 3.19, 1.56, 2.08], ["W", 9.49, 10.76, 9.91], ["W", 7.64, 10.92, 0.51], ["W", 9.68, 5.69, 1.55], ["W", 3.69, 3.14, 10.49], ["W", 0.24, 2.08, 6.58], ["W", 5.12, 8.82, 2.88], ["W", 1.49, 11.5, 4.27], ["W", 9.17, 5.11, 4.3], ["W", 9.33, 3.7, 11.34], ["W", 5.96, 3.2, 1.21], ["W", 3.43, 2.27, 5.94], ["W", 1.6, 7.15, 6.39], ["W", 2.39, 0.3, 11.3], ["W", 7.08, 7.94, 10.37], ["W", 8.94, 7.89, 5.57], ["W", 10.0, 0.66, 2.87], ["W", 4.84, 10.86, 9.45]]}, "run_times": ["melting and quenching, on the learned potential PET-MAD-XS, 3 runs (140 atoms): 1,407 to 1,431 s each on 4 vCPUs (AMD EPYC).", "relaxations with the learned potential PET-MAD, and not DFT, 3 runs (140 atoms): 36 to 42 s each on 4 vCPUs (AMD EPYC).", "PBEsol relaxation, in VASP, 6 runs (140 atoms): 494 to 3,560 s each on 32 vCPUs (AMD EPYC, Intel Xeon).", "r²SCAN single point with optical matrix elements, in VASP, 3 runs (140 atoms): 1,027 to 1,345 s each on 32 vCPUs (AMD EPYC).", "PBEsol single point with optical matrix elements, in VASP, 3 runs (140 atoms): 796 to 922 s each on 32 vCPUs (AMD EPYC, Intel Xeon).", "LDA single point with optical matrix elements, in VASP, 3 runs (140 atoms): 753 to 871 s each on 32 vCPUs (AMD EPYC, Intel Xeon)."]}